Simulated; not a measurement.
{"formula": "CaIr4Ge6", "space_group": "I-42m", "property": "Mössbauer parameters", "of": {"nucleus": "193Ir"}, "method": {"name": "r²SCAN", "program": "dft", "known_error": "These runs use's own PAW data, which differ from the ground state's."}, "notes": ["Spin–orbit coupling is left out, which can move the gradients at and beside Ir. In our tests it moved some heavy elements' by next to nothing, and Bi's in Bi₂Se₃ by over half."], "structure": {"cell": {"a": 6.591, "c": 8.995}, "sites": [["Ca", "2a", 0, 0, 0], ["Ir", "8i", 0.1825, 0.1825, 0.4147], ["Ge", "4c", 0, 0.5, 0], ["Ge", "8i", 0.1673, 0.1673, 0.6985]], "relaxed_in": "r²SCAN", "starting_structure": "a calculated one from the Open Quantum Materials Database"}, "values": {"sites": {"Ir": {"isomer_shift_mm_per_s": -0.24, "quadrupole_splitting_mm_per_s": 1.5, "Vzz_1e21_V_per_m2": 9.67, "asymmetry": 0.17, "Vzz_axis": "at right angles to c"}}}, "ground_state": {"method": "r²SCAN", "program": "dft", "energy_above_hull_meV_per_atom": 0, "magnetic_order": "none"}, "notes_on_the_results": {"notes": ["The parameters are for atoms at rest. Velocities are for the γ ray of 73 keV. The splitting has the sign of eQVzz, for the ground level's tabulated quadrupole moment Q of +751 mb (Stone, IAEA, INDC(NDS)-0833, 2021).", "By Löwdin's projections in the DFT code, Ir's d orbitals hold 8.09 electrons, and dxy + dx²−y² − (dxz + dyz)/2 − dz² is +0.12, with z along the axis of Vzz. These counts move charge from anions to cations, so they compare only between sites with like neighbours, and to about 0.03 electron. A positive imbalance makes Vzz more positive, but uneven p orbitals, which aren't counted, often outweigh it.", "The isomer shift is against Ir metal, from the density at the nucleus by a straight line that is fitted to the measured shifts of 7 sites. So few sites make the known error itself unsure, and five of them are complex ions, which we calculated in salts of our own choice."]}, "run_times": {"this_property": ["r²SCAN single point with electric field gradients (11 atoms, 10×10×10 k-mesh): 1.9 min on 4 vCPUs (Intel Xeon).", "r²SCAN single point with electric field gradients on a coarser k-mesh as a check (11 atoms, 8×8×8 k-mesh): 44 s on 4 vCPUs (Intel Xeon).", "r²SCAN single point (11 atoms, 8×8×8 k-mesh): 46 s on 4 vCPUs (AMD EPYC).", "Together these used 13 vCPU-minutes."]}}